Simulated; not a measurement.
{"formula": "CaP3", "space_group": "P-1", "property": "pair of antisites", "of": {"defect": "Ca and P on each other's sites", "charge": 0}, "method": {"name": "r²SCAN supercell, relaxed in a fixed cell", "program": "dft", "known_error": "It wasn't checked against measurement; in our tests larger cells changed it by up to 0.52 eV, and may change it by more where the two atoms aren't neighbours or leave their sites."}, "notes": ["An element's sites are numbered in the order in which the structure lists them."], "caution": "The crystal's structure or ground state is in some doubt; see the notes after the results.", "values": {"energy_to_exchange_two_nearby_atoms_eV": null}, "structure": {"cell": {"a": 5.592, "b": 5.658, "c": 5.682, "alpha": 69.72, "beta": 79.83, "gamma": 75.07}, "sites": [["Ca", "2i", 0.1775, 0.1404, 0.1447], ["P", "2i", 0.0993, 0.2999, 0.5967], ["P", "2i", 0.3729, 0.675, 0.8933], ["P", "2i", 0.4936, 0.3036, 0.4994]], "relaxed_in": "r²SCAN", "starting_structure": "a calculated one from the Materials Project"}, "ground_state": {"method": "r²SCAN", "program": "dft", "energy_above_hull_meV_per_atom": 0, "magnetic_order": "none"}, "notes_on_the_results": {"notes": ["Its energy isn't settled. One Ca lies 6.5 Å away, about as far as the supercell reaches, yet its bond to one P, which is 6.4 Å from the defect, goes from 3.28 to 2.96 Å. So the distortion may be that of the defect and its copies together, and a lone one's may differ. In a supercell of 64 atoms that repeats every 11.3 Å, the calculation gave 2.15 eV for the exchange of Ca–P2 (3.01 Å). A lone swap's energy in this crystal may be very different, so nothing here counts as a value. A learned potential (PET-OMat) gave DFT its first guess. Ca–P1 (2.93 Å) doesn't count, since on relaxing one of the two atoms goes back to its own site.", "The remaining notes are on the crystal's structure and ground state.", "The ground state's bands, in r²SCAN, touch or overlap only slightly, and that functional can close a real gap."]}, "run_times": {"this_property": ["The learned potential PET-OMat, relaxations of a supercell with an antisite pair (64 atoms, 9 defect positions): 53 s on 16 vCPUs (Intel Xeon).", "r²SCAN relaxation in a fixed cell, 6 runs (64 atoms, 8 k-points): from 25 s (5 steps) to 32 s (6 steps) on 16 vCPUs (AMD EPYC), summing to 2.8 min.", "r²SCAN single point, 12 runs: from 9 s (8 atoms, 288 k-points) to 61 s (64 atoms, 36 k-points) on 16 vCPUs (AMD EPYC), summing to 6.9 min.", "r²SCAN single point (8 atoms, 64 k-points): 7 s on 4 vCPUs (AMD EPYC).", "Together these used 2.8 vCPU-hours.", "Its runs, timed or not, include those on the perfect crystal."]}}